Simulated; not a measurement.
{"formula": "Ti12CoAl3", "space_group": "P4/mmm", "property": "orbital make-up of the electronic states", "method": {"name": "r²SCAN, with Löwdin's projections of the states", "program": "our DFT code", "known_error": "In our tests on 61 crystals, our DFT code and VASP agreed within 0.05 eV on a centre and 1 point on a share nine times in ten, but another choice of orbitals often changes a share by 10 to 60% of itself, and typically moves a centre by 0.1 eV, or by 0.3 for an early metal's d and 0.7 for a metal's p."}, "notes": ["Our DFT code projects the states on free atoms' orbitals, made orthogonal by Löwdin's method, and our own script averages over energy, so counts and shares are approximate.", "A shell's centre is the mean energy of the middle 80% of its filled states, over all its element's atoms, and its marks are the means around their 10% and 90% points. Its count includes its share of the bonds, so a formally empty shell has one too.", "Energies are from the Fermi level, and states are counted down to −12 eV, or −17 for Ti 3d and Al 3p. A shell may have gaps between its marks, so its centre is a mean and needn't be a level. Weight in a distant band can pull a mark far out, and the centre too.", "Densities of states are of both spins, and are converged to about 5%, except beside narrow peaks and in dips. Those at the Fermi level are averaged over about 0.1 eV, so beside a steep edge they take in its tail.", "The rest of the states lies in shells that aren't named, such as most elements' outer s, or in no orbital, as between the atoms. Most metals' empty p shells aren't projected on, so their neighbours' counts and shares take in part of that weight.", "The remaining notes are on the crystal's structure and ground state.", "r²SCAN puts the magnetic metals Cr, Fe and Co too low in energy beside many of their compounds, so one that has been made can seem unstable, most of all where that element is among its competing phases.", "r²SCAN can give a metal moments that are too large, or that the real one lacks, and can choose the wrong order."], "caution": "The crystal's structure or ground state is in some doubt; see the notes after the results.", "values": {"filled_shells": {"Ti 3d": {"electrons_per_atom": 3.0, "centre_eV": -1.29, "lower_mark_eV": -3.1, "upper_mark_eV": -0.2}, "Co 3d": {"electrons_per_atom": 7.7, "centre_eV": -2.24, "lower_mark_eV": -3.3, "upper_mark_eV": -0.8}, "Al 3p": {"electrons_per_atom": 2.7, "centre_eV": -2.45, "lower_mark_eV": -4.4, "upper_mark_eV": -1.1}}, "states_at_the_fermi_level_per_eV_per_atom": 1.02, "mean_states_per_eV_per_atom_in_ranges_from_the_fermi_level": {"−1.5 to 0 eV": 1.12, "−0.3 to 0 eV": 1.18, "0 to 0.3 eV": 1.02, "0 to 1.5 eV": 1.05}, "shares_at_the_fermi_level_percent": {"Ti 3d": 82, "Co 3d": 4, "Al 3p": 3, "the rest": 11}, "states_at_the_fermi_level_per_eV_per_atom_of_its_element": {"Ti 3d": 1.11, "Co 3d": 0.63, "Al 3p": 0.16}}, "structure": {"cell": {"a": 4.066, "c": 15.71}, "sites": [["Ti", "1a", 0, 0, 0], ["Ti", "1b", 0, 0, 0.5], ["Ti", "2g", 0, 0, 0.243], ["Ti", "4i", 0, 0.5, 0.1166], ["Ti", "4i", 0, 0.5, 0.3725], ["Co", "1c", 0.5, 0.5, 0], ["Al", "1d", 0.5, 0.5, 0.5], ["Al", "2h", 0.5, 0.5, 0.2433]], "relaxed_in": "r²SCAN", "starting_structure": "a calculated one from the Alexandria database"}, "ground_state": {"method": "r²SCAN", "program": "our DFT code", "energy_above_hull_meV_per_atom": 88, "magnetic_order": "antiferromagnetic", "kind_of_order_is_decided_in_this_method": false}, "notes_on_the_results": {"notes": ["Within 1.5 eV of the Fermi level the density of states, per eV and atom and averaged over about 0.1 eV, is highest (1.70) at the lower end of that range. Within 1.5 eV of the Fermi level it is lowest (0.59) at the upper end of that range.", "The remaining notes are on the crystal's structure and ground state.", "The magnetic order is undecided, since the lowest states are too close to rank with confidence."]}, "run_times": {"this_property": ["Our DFT code, r²SCAN single point with density of states (64 atoms, 108 k-points, 432-point k-mesh for the density of states, spin-polarised): 47 min on 16 vCPUs (Intel Xeon)."]}}